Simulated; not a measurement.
{"formula": "YbRu3B2", "space_group": "P6/mmm", "property": "optical response and colour of a metal", "method": {"name": "r²SCAN", "program": "dft", "known_error": "In our tests on 21 metals, its reflectance near 633 nm missed the measured one by 4 percentage points in the median, but by 19 to 28 in copper, TiN and AuAl₂, and in an earlier test by 38 in VN."}, "notes": ["The spectrum is that of independent particles, without local fields or spin–orbit coupling. The free electrons' damping isn't calculated, but taken as 0.1 eV. The transitions between bands are smeared by 0.1 eV, and their lifetimes, which would smooth peaks and dips, are left out.", "A reflectance is a flat surface's at normal incidence, and the colour is that of its mirror reflection in daylight. They and ε are means over polarisations. The film is free-standing and has that mean ε, and the sunlight is AM1.5G. The sphere is far smaller than the wavelength, and a value for a range is a mean over photon energy.", "These are the figures of the magnetic order that is given, and can change much with that order. The plasma energy and colour can be far off if the moments are false. Correlation, which makes the electrons of a narrow f band heavier, is left out, so the real plasma energies are probably lower. r²SCAN misplaces the f levels of Yb, so the transitions from or to them are unreliable.", "The lowest plasmon is taken as the first energy at which ε₁ rises through zero with an ε₂ under 2, or under 5 if that zero is sharp. The strongest peak of energy loss can lie far higher. Over 8 eV ε₁ often grazes zero, so the plasmon can be many eV wide, and another zero could have counted. Its energy hasn't been tested against measurement.", "The remaining notes are on the crystal's structure and ground state.", "r²SCAN binds trivalent Yb too weakly, by about 0.6 eV for each Yb atom beyond its usual error, and divalent YbCl₂ by 0.4, in our tests against measurement. It also puts Yb's filled 4f levels too high, which narrows the gap of a compound of divalent Yb or closes it.", "r²SCAN can give a metal moments that are too large, or that the real one lacks, and can choose the wrong order."], "caution": "The crystal's structure or ground state is in some doubt; see the notes after the results.", "structure": {"cell": {"a": 5.487, "c": 2.98}, "sites": [["Yb", "1a", 0, 0, 0], ["Ru", "3g", 0.5, 0, 0.5], ["B", "2c", "1/3", "2/3", 0]], "relaxed_in": "r²SCAN", "starting_structure": "a measured one from the Crystallography Open Database"}, "values": {"unscreened_plasma_energy_of_free_electrons_eV": 4.2, "least_unscreened_plasma_energy_over_polarisations_eV": 3.83, "polarisation_of_plasmon_and_onset": "along c", "lowest_plasmon_eV": 10.92, "interband_onset_eV": null, "reflectance_percent": {"450 nm": 43, "550 nm": 48, "633 nm": 62, "650 nm": 63}, "permittivity_at_633_nm": {"ε1": -1.3, "ε2": 13}, "interband_ε2": {"0.5 eV": 69, "0.75 eV": 67, "1 eV": 64, "1.25 eV": 37, "1.5 eV": 20, "2 eV": 14, "3 eV": 12, "5 eV": 7.8}, "plasmonic_quality_−ε1/ε2_at_633_nm": 0.1, "colour_CIELAB": {"L*": 76, "a*": 7, "b*": 8, "C*": 11}, "sunlight_absorbed_by_an_opaque_piece_percent": 37, "daylight_through_a_10_nm_film_percent": 32, "width_of_hyperbolic_range_eV": 0.11, "absorption_of_a_small_sphere_in_water_um2_per_um3": {"400 to 700 nm": 19, "700 to 1350 nm": 4.8}, "mean_interband_ε2_from_800_to_2500_nm": 50}, "ground_state": {"method": "r²SCAN", "program": "dft", "energy_above_hull_meV_per_atom": 0, "magnetic_order": "ferromagnetic", "kind_of_order_is_decided_in_this_method": false}, "notes_on_the_results": {"notes": ["The DFT code chose how many empty bands to sum for the spectrum, and its ε₁ includes the higher ones' part at each photon energy. The spectrum's run starts from the saved density of an earlier SCF, which was checked to have the ground state's energy and moments. That SCF may have taken several tries, with other starts or solvers. Those count in the run's time, but not in its input, iterations or warnings.", "The free electrons' plasma energy is 4.20 eV (3.8 across c and 4.9 along c). The plasmon is given for light polarised along c, where the crystal conducts best. That polarisation's ε₁ first rises through zero at 1.65 eV, but with an ε₂ of 6.3 that is too damped to count as a plasmon. The lowest zero that is sharp, or has little loss, is the plasmon at 10.92 eV.", "Up to 8 eV, the mean ε₂ of the transitions between bands has a local peak of 14 at 2.1 eV. For light polarised along c, the ε₂ of the transitions between bands is already over 1 at 0.3 eV, the lowest energy that is looked at, so no onset is given. A clear window, in which it stays under 1 just above the plasmon, is looked for only where the plasmon lies under 5 eV.", "At 633 nm, by axis, ε is −9.2 + 8.5i across c and 15 + 22i along c. Depending on the polarisation, it reflects 68% across c and 50% along c, a contrast of 18 points.", "Between 0.5 and 5 eV, a small sphere of it in water absorbs with its most prominent peak at 1.60 eV, where its cross-section for each volume is 12 μm² per μm³ and ε is −3.1 + 6.5i for the polarisation that absorbs most. By 5 eV that cross-section has risen further, to 63. The sphere's plasmon needs ε₁ near −3.5 and a small ε₂.", "From 1.77 eV to 1.88 eV the crystal is hyperbolic: ε₁ is negative for one polarisation and positive for another, and in both larger in size than ε₂. The loss matters least at 1.84 eV, where ε is −14 + 10i across c and 13 + 11i along c. Its lower end is set by the positive ε₁, and just beyond it ε is 7.0 + 7.1i along c. Its upper end is set by the positive ε₁, and just beyond it ε is 15 + 15i along c.", "The remaining notes are on the crystal's structure and ground state.", "The magnetic order is undecided, since the lowest states are too close to rank with confidence.", "Spin–orbit coupling takes the ground state's density of states at the Fermi level from 0.98 to 1.35 per eV per atom. So large a change may come from a sharp peak, and is then unreliable. The coupling's change in the states at the Fermi level is only rough, above all near a band's edge, since its tetrahedra aren't corrected for the bands' curvature."]}, "run_times": {"this_property": ["r²SCAN single point with independent-particle optics (6 atoms, 2,000 k-points, k·p interpolation between the k-points, spin-polarised): 24 min on 16 vCPUs (Intel Xeon)."]}}